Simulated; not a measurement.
{"formula": "HgTi(AsO4)2", "space_group": "C2/m", "property": "spin–orbit splittings at the band edges", "method": {"name": "r²SCAN with spin–orbit coupling", "program": "dft", "known_error": "In our tests on 11 semiconductors with no atom heavier than tellurium, r²SCAN's split-off energies were typically 5% under the measured ones (in Carrier and Wei, arXiv:cond-mat/0403409), while its gaps are usually too narrow, and its spin splittings have had only one test against measurement (Sakano et al., arXiv:1205.3005)."}, "notes": ["The bands, and so the gap, were made self-consistent with spin–orbit coupling, with no atom moved.", "The crystal has an inversion, which with time reversal keeps every level twofold, so no band's spins are split.", "Coordinates of k are in the reciprocal axes of the conventional cell.", "The remaining notes are on the crystal's structure and ground state.", "The gap in r²SCAN is typically 20 to 30% too narrow, by our tests."], "structure": {"cell": {"a": 8.522, "b": 5.489, "c": 7.468, "beta": 97.95}, "sites": [["Hg", "2a", 0, 0, 0], ["Ti", "2c", 0, 0, 0.5], ["As", "4i", 0.3324, 0, 0.2895], ["O", "4i", 0.2129, 0, 0.4498], ["O", "4i", 0.2388, 0, 0.0755], ["O", "8j", 0.0497, 0.2511, 0.6883]], "relaxed_in": "r²SCAN", "starting_structure": "a calculated one, made by putting other elements into a structure from the Materials Project or the Crystallography Open Database and relaxing it with the learned potential PET-OMat"}, "values": {"r²SCAN_gap_without_the_coupling_eV": 2.8, "r²SCAN_gap_with_the_coupling_eV": 2.79, "valence_top_at": "zone-boundary point k = (1, 0, 0)", "conduction_bottom_at": "zone-boundary point k = (1, 0, 0)", "valence_spin_splitting_meV": 0, "valence_spin_splitting_coefficient_α_eV_Å": 0, "conduction_spin_splitting_meV": 0, "conduction_spin_splitting_coefficient_α_eV_Å": 0}, "ground_state": {"method": "r²SCAN", "program": "dft", "energy_above_hull_meV_per_atom": 0, "magnetic_order": "none"}, "notes_on_the_results": {"notes": ["Without the coupling, neither edge is a threefold level that lies clear of the other bands, so no split-off energy is given."]}, "run_times": {"this_property": ["r²SCAN+SOC single point with band energies (12 atoms, 63 k-points, with a search for the band edges over many further k-points): 16 s on 16 vCPUs (Intel Xeon)."]}}